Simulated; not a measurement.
{"formula": "LiGdO2", "space_group": "Pnma", "property": "magnetic ground state among collinear orders", "method": {"name": "r²SCAN", "program": "dft", "known_error": "On compounds whose moments are Gd's in our tests, it told rightly whether a magnet has a net moment or is an antiferromagnet in 74 of 88, and gave a net moment to 14 of the 68 antiferromagnets. Its competing phases and elements may have used one too. Put on one zero, their energies agreed within 0.13 meV per atom in nine of ten, but about one magnetic run in fifty ended in another state."}, "notes": ["The moments are spins alone, and a site's is that within a sphere whose radius is about 0.4 of its atom's shortest bond.", "The gap in r²SCAN is typically 20 to 30% too narrow, by our tests."], "caution": "Some of these results are doubtful; see the notes after them.", "values": {"magnetic_order": "antiferromagnetic", "kind_of_order_is_decided_in_this_method": true, "net_moment_μB_per_formula_unit": 0.0, "site_moments_μB": {"Gd": [6.83, -6.83]}, "list_of_orders": [{"order": "spins opposed in all of the Gd–Gd pairs at 3.43 Å, half at 3.65 Å, half at 6.04 Å and 3/4 at 6.08 Å", "energy_meV_per_magnetic_atom": -3.2}, {"order": "spins opposed in all of the Gd–Gd pairs at 3.43 Å, half at 3.65 Å, half at 6.04 Å and half at 6.08 Å", "energy_meV_per_magnetic_atom": -3.2}, {"order": "spins opposed in all of the Gd–Gd pairs at 3.43 Å, half at 3.65 Å, half at 6.04 Å and 1/4 at 6.08 Å", "energy_meV_per_magnetic_atom": -3.2}, {"order": "the ground state's order (spins opposed in none of the Gd–Gd pairs at 3.43 Å, all at 3.65 Å, all at 6.04 Å and half at 6.08 Å)", "energy_meV_per_magnetic_atom": -3.2}, {"order": "parallel spins", "energy_meV_per_magnetic_atom": 0}]}, "structure": {"cell": {"a": 11.358, "b": 3.429, "c": 5.306}, "sites": [["Li", "4c", 0.0646, 0.25, 0.096], ["Gd", "4c", 0.3595, 0.25, 0.045], ["O", "4c", 0.0269, 0.25, 0.7448], ["O", "4c", 0.2019, 0.25, 0.2994]], "relaxed_in": "r²SCAN", "starting_structure": "a calculated one from the Materials Project"}, "ground_state": {"method": "r²SCAN", "program": "dft", "energy_above_hull_meV_per_atom": 0}, "notes_on_the_results": {"notes": ["By their coarse meshes of k-points, the list's energies can be several meV off.", "Spins are parallel out to 3.43 Å, and opposed in all of the Gd–Gd pairs at 3.65 Å and in all at 4.02 Å. The spins form alternating (100) layers, 2.5 to 3.2 Å apart.", "This is the lowest state found from 13 collinear starts. The list's distances and energies, per Gd, are from rougher runs with fewer k-points, on the structure relaxed from parallel spins. With the full k-points, and relaxed only where that promised a gain, this state lies 3.2 meV per Gd below parallel spins. Relaxing this order promised next to no gain, so its structure is the one to which the parallel start relaxed. The order that is lowest in the list has no final run to set against this one, so the pattern of the opposed spins is in doubt. The list leaves out further states, from −2.6 up."]}}